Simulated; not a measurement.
{"formula": "NaCeP2Se6", "space_group": "P2_1/c", "property": "relaxed structure and ground state", "method": {"name": "vdW-DF-cx", "program": "VASP 6.6.1", "in_general": "The crystal is relaxed with density functional theory in VASP, a plane-wave PAW code, using vdW-DF-cx, a nonlocal van der Waals functional, with spin. DFT starts from a learned potential's guess (PET-MAD or PET-OMat) where that lies near the starting structure, and from the starting structure too where the guess goes far. A few collinear magnetic orders are tried wherever a moment survives, and the relaxation keeps the starting symmetry unless such an order lowers it. All this is at 0 K, for perfectly ordered crystals, without zero-point energy, spin–orbit coupling or a Hubbard U. VASP gives the energies, forces and stresses, and our own optimiser moves the atoms and the cell, with the stress corrected for the finite cutoff.", "caveats": ["A partly filled f shell can have several states, which VASP didn't search, so this one may not be the lowest. We haven't tested this functional against measurements on such crystals."]}, "notes": ["Ce's 4f electrons are in the valence. Functionals often place such levels poorly, and we haven't tested vdW-DF-cx on them.", "A partly filled f shell can have several states, which VASP didn't search, so this one may not be the lowest. We haven't tested this functional against measurements on such crystals."], "structure": {"cell": {"a": 12.029, "b": 7.655, "c": 11.602, "beta": 111.57}, "sites": [["Na", "4e", 0.1413, 0.105, 0.376], ["Ce", "4e", 0.3426, 0.6077, 0.5875], ["P", "4e", 0.1931, 0.6131, 0.2483], ["P", "4e", 0.3209, 0.1002, 0.7493], ["Se", "4e", 0.0862, 0.5013, 0.3476], ["Se", "4e", 0.1119, 0.7039, 0.0543], ["Se", "4e", 0.2034, 0.205, 0.1249], ["Se", "4e", 0.3121, 0.6749, 0.8527], ["Se", "4e", 0.4092, 0.199, 0.9416], ["Se", "4e", 0.4523, 0.5305, 0.1825]], "relaxed_in": "vdW-DF-cx", "starting_structure": "a measured one from the Crystallography Open Database", "before_relaxation": {"space_group": "P2_1/c", "cell": {"a": 12.142, "b": 7.698, "c": 11.74, "beta": 111.55}, "sites": [["Na", "4e", 0.1402, 0.1071, 0.3767], ["Ce", "4e", 0.3431, 0.6059, 0.5885], ["P", "4e", 0.1934, 0.6123, 0.249], ["P", "4e", 0.3186, 0.0991, 0.7478], ["Se", "4e", 0.0863, 0.5017, 0.3432], ["Se", "4e", 0.1132, 0.7015, 0.0594], ["Se", "4e", 0.2031, 0.2074, 0.1269], ["Se", "4e", 0.3101, 0.6794, 0.8541], ["Se", "4e", 0.4062, 0.1951, 0.9365], ["Se", "4e", 0.4485, 0.5257, 0.182]]}}, "values": {"volume_Å3_per_atom": 24.84, "density_g_per_cm3": 4.67, "formation_energy_eV_per_atom": -0.732, "band_gap_eV": 0.13, "least_direct_gap_eV": 0.13, "magnetic_order": "ferromagnetic", "net_spin_moment_μB_per_formula_unit": 1.0, "largest_atomic_spin_moment_μB": 0.98}, "measured": ["Measured at an unlisted temperature: a = 12.142 Å, b = 7.698 Å, c = 11.740 Å and β = 111.55° (Aitken et al., Inorganic Chemistry, 2001; COD 4317421). The relaxed volume is 2.7% smaller. In the measured cell, the relaxed fractional coordinates put every atom within 0.07 Å of its measured place."], "notes_on_the_results": {"notes": ["Relaxed NaCeP₂Se₆: space group P2_1/c, 40 atoms in the primitive cell, 24.84 Å³ per atom, 4.67 g/cm³", "Neighbours: Na has 8 Se at 3.05 to 3.51 Å. Ce has 9 Se at 3.02 to 3.41 Å. P1 and P2 have 3 Se at 2.19 to 2.24 Å and 1 P at 2.24 Å. Se1 has 1 P at 2.19 Å, 2 Na at 3.10 Å and 1 Ce at 3.41 Å. Se2 and Se3 have 1 P at 2.19 to 2.21 Å, 1 Ce at 3.02 to 3.04 Å and 2 Na at 3.07 to 3.51 Å. Se4 and Se5 have 1 P at 2.21 to 2.22 Å, 1 Na at 3.05 to 3.38 Å and 2 Ce at 3.10 to 3.27 Å. Se6 has 1 P at 2.24 Å and 2 Ce at 3.08 and 3.09 Å. The shortest Ce–P distance is 3.68 Å and Na–P 3.74 Å.", "Formation energy: −0.732 eV per atom, from bcc Na (space group Im-3m), fcc Ce (space group Fm-3m), black P (space group Cmce; measured enthalpies usually start from red P or else from white P, which lies higher) and trigonal Se (space group P3_121).", "Magnetism: undecided, since the lowest states are too close to rank with confidence. The results here are for one of them, which is ferromagnetic, with a net moment of 1.00 μB per formula unit (μ₀M = 0.047 T). The pairs that Se bridges at over 140° are Ce–Se–Ce at 6.20 Å (153°). The moments within atomic spheres, whose radii are about 0.4 of each atom's shortest bond and so grow with it, are Ce 0.98 μB.", "This is the lowest state found from eight collinear starts. On the structure relaxed from parallel spins, rougher runs with fewer k-points give the states these energies in meV per Ce, by the share of Ce–Ce pairs that are opposed: none at 5.18 Å, none at 5.72 Å, none at 6.20 Å and all at 7.90 Å, −0.2; parallel, 0; none at 5.18 Å, half at 5.72 Å, half at 6.20 Å and none at 7.90 Å, +0.8; all at 5.18 Å, none at 5.72 Å, all at 6.20 Å and all at 7.90 Å, +1.1. The differences below zero are too small for those runs to tell, and weren't followed up. The list leaves out further states, from +1.6 up.", "Band gap (vdW-DF-cx): 0.13 eV, direct, at a point near k = (0, 0.3, 0). Both edges belong to the majority spin. The valence bands are as high at Γ, to within 0.01 eV. Here k is in the reciprocal axes of the conventional cell."]}, "run_times": {"this_calculation": ["The learned potential PET-MAD, first guess at the structure, which DFT may not use (40 atoms): 13 s on 4 vCPUs (Intel Xeon).", "VASP, vdW-DF-cx single point, 14 runs: from 3.1 min (40 atoms, 12 k-points, light settings) to 4.5 h (80 atoms, 6 k-points, spin-polarised, light settings) on 32 vCPUs, summing to 7.4 h.", "The learned potential PET-OMat, finite-difference Hessian to precondition DFT's relaxation (40 atoms): 15 s on 4 vCPUs (AMD EPYC).", "VASP, vdW-DF-cx relaxation (40 atoms, 12 k-points, spin-polarised, 6 steps): 96 min on 32 vCPUs (Intel Xeon).", "VASP, vdW-DF-cx single point with band energies (40 atoms, 24 k-points, bands at 93 k-points, spin-polarised): 49 min on 32 vCPUs (Intel Xeon).", "Together these used 315 vCPU-hours."]}}